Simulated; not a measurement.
{"formula": "BN", "space_group": "P6_3mc", "property": "point defect", "of": {"defect": "Ge on B's site"}, "method": {"name": "HSE06 supercell at one k-point, with the atoms held where r²SCAN left them after a search in PBEsol, and corrected for its size", "program": "VASP 6.6.1, with our DFT code for the band gap and the permittivities, and pydefect 0.10.1 for the correction"}, "notes": ["Charges from +1 to −1 were calculated, in a supercell of 128 atoms whose images lie 9.8 Å apart. There, at one mean-value k-point, away from Γ, VASP relaxed eleven defect structures with PBEsol, and then, with r²SCAN, the best at each charge that the defect held. A relaxation stops, often at its first step in the second functional, once it is predicted to gain under 4 meV more in the first or 8 meV in the second, and that gain is counted. One that runs out of steps may have up to 50 meV left. The size correction (after Kumagai and Oba) uses a static permittivity of 6.7 to 7.2 by axis.", "Only the nearest neighbours are listed, so longer bonds may be left out.", "The remaining notes are on the crystal's structure and ground state.", "The gap in r²SCAN is typically 20 to 30% too narrow, by our tests."], "caution": "Some of these results are doubtful; see the notes after them.", "structure": {"cell": {"a": 2.544, "c": 4.208}, "sites": [["B", "2b", "1/3", "2/3", 0], ["N", "2b", "1/3", "2/3", 0.3746]], "relaxed_in": "r²SCAN", "starting_structure": "a calculated one from the Materials Project"}, "values": {"host_band_gap_eV": 6.53, "stable_charges": null, "transition_levels": [{"charges": "+1/-1", "above_valence_band_eV": null, "below_conduction_band_eV": null}]}, "ground_state": {"method": "r²SCAN", "program": "our DFT code", "energy_above_hull_meV_per_atom": 78, "magnetic_order": "none"}, "notes_on_the_results": {"notes": ["VASP then ran HSE06 on four of the defect's structures and on the perfect cell, with the atoms held. Those are the states that were stable in r²SCAN or might become so, and the hybrid hasn't tested any other charge. The valence-band top is the perfect cell's highest level, moved by r²SCAN's step from its k-point to the true top, and the gap of 6.5 eV is HSE06's by our DFT code.", "As the Fermi level rises through the gap, the defect's charge seems to go from +1 to −1. (+1/−1) isn't settled: at a charge of 0, the study in r²SCAN, with self-interaction taken out, traps its electron, and the hybrid binds it less than that study does, and by under 0.6 eV if at all, on a structure from that study. Whatever that state's energy, the charges +1 and −1 cross 5.79 eV above the valence-band top and 0.74 eV below the conduction-band bottom, so the donor level is at least that deep. The charge of −1 may not be stable at all, since the state at a charge of 0 may lie lower.", "Counting from the valence-band top, the study from r²SCAN's energies, in the same gap, has (+1/0) at 5.53 eV; (0/−1) unsettled at 6.18 eV. That study's energy at a charge of 0 isn't plain r²SCAN's, whose self-interaction tends to spread a carrier. The trapped electron's energy is taken from its orbital, as calculated in the same structure without that carrier. Not all of that study's levels are settled.", "At a charge of +1, it has 4 N at 1.77 Å, where B had 4 N at 1.56 Å. At a charge of −1, it has 4 N at 1.80 to 1.89 Å and 1 B at 1.93 Å, where B had 4 N at 1.56 Å.", "With self-interaction taken out, the study in r²SCAN traps an electron 1.00 eV from the conduction-band bottom, at a charge of 0. Methods can differ by half an eV or more on such a carrier, even on one structure.", "These further numbers aren't settled. A state at a charge of 0 isn't counted, since a carrier is bound less than in r²SCAN with its self-interaction taken out. If it is counted, then by HSE06's own states, at +1, 0 and −1, the metastable (+1/0) lies 0.52 eV below the conduction-band bottom.", "HSE06 often makes so wide a gap too narrow, by a few tenths of an eV or, in the widest, by over 2 eV, so levels may lie further from one edge or both than is given, and one just inside the true gap may be missed.", "The remaining notes are on the crystal's structure and ground state.", "The crystal lies 78 meV per atom above another structure of this formula, a measured one (COD 9008997) in space group P6_3/mmc, whose strongest bonds, judged by their lengths, form layers."], "on_the_method": {"known_error": "Twenty donors' levels were 0.13 eV from measured ones on average, but the eight deeper than 0.1 eV were 0.3 off and the worst 1.2."}}, "run_times": {"this_property": ["Our DFT code, r²SCAN single point (4 atoms, 486 k-points): 4 s on 4 vCPUs (AMD EPYC).", "Our DFT code, HSE06 single point with band energies, 2 runs (4 atoms, 320 k-points, bands at 1 k-point): 5 to 6 s each on 16 vCPUs (AMD EPYC).", "Our DFT code, r²SCAN single point with band energies (4 atoms, 1,008 k-points, bands at 4 k-points): 5 s on 4 vCPUs (AMD EPYC).", "Our DFT code, r²SCAN DFPT Γ-point phonons, permittivity and Born charges with their ground state (4 atoms, 486 k-points, further k-points of its own for the field's response): 9 s on 4 vCPUs (AMD EPYC).", "pydefect, finite-size charge corrections, 17 runs: 2 to 3 s each on 4 vCPUs (AMD EPYC), summing to 42 s.", "Its runs, timed or not, include those on the perfect crystal, and the semilocal search for the defect's structures."]}}